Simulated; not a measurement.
{"material": "amorphous SiO₂/largely crystalline HfO₂ with an oxide layer of P, at 3.6×10¹⁴ cations/cm²", "family": "thinner and thicker dipole layers between amorphous silica and largely crystalline hafnia", "design": {"dopant": "P", "codopant": null, "share": 50, "cations": 4}, "added_cations_1e14_per_cm2": {"P": 3.63}, "method": "Learned potentials made this structure. NEP89 quenched the two films, and PET-MAD relaxed them, and then, with every mass set to 25 u, melted the middle of the stack at 5000 K, held it at 3200 K for 4.5 ps, cooled it to 1400 K in 9 ps and then to 100 K, and relaxed it. r²SCAN at 500 eV (PAW, Γ point, dipole correction) then relaxed it for up to 12 steps, towards 0.12 eV/Å. Atoms tagged 0 stayed where the potentials put them, and those tagged 2 moved as one body. The undoped stacks' and crystalline oxides' values were calculated beforehand in the DFT code, with the same PAW files. A threshold shift is the vacuum step of a blank, which is the same stack with a layer of HfO₂, less this stack's. In trials with P alone, at eight cations a cell, no chain of bonds joined the silica to the hafnia in 3 of 16 cells. The shift of such a cell is that of two separate faces with the oxide between them, and not of a bonded gate stack. The blank's layer has as many cations as this one. What HSE06 adds to the blank is taken from a blank with eight. No cell was tested for whether bonds still join the silica to the hafnia.", "check_against_measurements": "At this dose the method failed its check. With La, Al and Y, mean shifts from the blank were 0.165 V off, where predicting no shift gives 0.166, though the three came out in the measured order. From the stack with no layer, which wasn't the check's zero, they were 0.05 V off. The measured values were interpolated or scaled from other doses, and the other elements and quantities are unchecked at this one. No measured shift was compared for P.", "limits": "There is no silicon channel, gate metal or fixed charge, and the layer was put at the interface by hand. The potentials have no explicit long-range electrostatics. PET-MAD's energies favour large dipoles more than r²SCAN's do, so it probably exaggerates differences between layers. The slab's free faces can set its gap. The melt's height is fixed by an assumed volume for each oxide, which the added thickness mostly repeats.", "note": "This is one small glass. Its step scatters from glass to glass by 0.6 to 1.2 V, depending on the layer, so only the mean of many is a prediction. A state's shares are as the DFT code divides it among the atoms, and another division would give other shares.", "zero_of_the_shifts": "The blank only adds HfO₂ to HfO₂, which should shift nothing, yet its vacuum step lies 0.21 ± 0.05 V from that of the stack with no layer, for an unknown cause. So the zero of these shifts is unsure by about that much, and those from the blank were mostly more negative than the measured ones.", "threshold_shift_of_all_cells_V": {"mean": -0.43, "standard_error": 0.091, "cells": 123, "mean_from_the_stack_with_no_layer": -0.207}, "r2SCAN": {"vacuum_step_hafnia_less_silica_eV": -0.394, "slab_gap_eV": 3.906, "highest_filled_state_shares": {"Si": 0.0, "O": 0.96, "Hf": 0.04, "P": 0.0}, "lowest_empty_state_shares": {"Si": 0.01, "O": 0.45, "Hf": 0.52, "P": 0.02}, "threshold_shift_V": -1.77, "largest_force_left_eV_per_angstrom": 0.087, "dopants": {"P": {"effective_coordination_number": 3.93, "oxygen_bond_angstrom": 1.537, "share_of_its_oxygens_on_Si": 0.13, "share_of_its_oxygens_on_Hf": 0.8}}, "Si_O_Si_bridges": 43, "oxygens_on_one_Si": 11, "O_O_bonds": 0}, "structure_from_the_learned_potentials": {"cell_angstrom": [10.5, 10.5, 28.0], "elements": "Si Si O O Si O Si O O O O O Si O O O Si O O O O Si O O Si O O O O O Si O O O O O O Si O O Si O O O Si O O O O O O Si O Si O O O Si O Si Si O Si Si Si Si Si O Si O Si O O O O Hf O Hf O O Hf O O Hf Hf Hf O Hf Hf O Hf O O O O O O O O Hf Hf O O O Hf Hf O Hf O O O O O Hf O O Hf Hf O O O Hf O O O O O Hf O O O Hf Hf O O O O Hf Hf Hf O O O O O O O O O O O P O O P P P O", "tags": "11101100101010010100111100111001100011101110011100100000011110100000011022212222111112112111122221212221221222112112221111211121112221221121212111111111111111", "positions_angstrom": [[8.857, 7.996, 11.007], [10.02, 5.336, 14.99], [7.406, 7.217, 10.696], [8.092, 8.083, 7.608], [0.049, 2.338, 8.824], [4.94, 8.482, 12.159], [3.524, 4.917, 7.633], [3.116, 3.634, 6.689], [1.298, 9.582, 9.711], [4.098, 6.416, 5.142], [4.34, 3.139, 11.207], [0.769, 2.7, 5.712], [10.484, 10.342, 10.246], [2.774, 8.664, 6.112], [2.64, 6.227, 7.274], [7.696, 2.19, 9.578], [5.498, 5.743, 5.774], [10.109, 3.006, 10.251], [1.29, 6.825, 5.186], [4.812, 10.078, 5.706], [3.369, 8.323, 10.253], [4.436, 4.623, 10.47], [9.376, 7.749, 12.485], [3.267, 0.584, 10.531], [6.309, 0.128, 5.9], [5.06, 5.32, 7.28], [2.051, 0.216, 18.536], [4.081, 5.946, 11.331], [3.438, 4.54, 9.195], [6.863, 2.955, 7.343], [2.055, 2.389, 6.669], [5.287, 1.626, 9.345], [2.737, 7.339, 12.897], [10.346, 6.828, 7.527], [1.585, 2.335, 8.227], [8.13, 5.674, 8.621], [9.126, 9.588, 10.68], [7.848, 3.712, 13.528], [6.592, 4.726, 13.832], [6.619, 6.899, 5.718], [8.506, 3.11, 10.674], [10.105, 0.798, 9.021], [0.69, 10.163, 16.217], [3.594, 10.123, 8.141], [2.75, 7.057, 5.881], [8.299, 4.714, 10.896], [5.933, 4.954, 9.953], [5.269, 0.716, 12.06], [6.418, 1.572, 5.14], [9.166, 7.465, 5.286], [8.028, 2.743, 12.187], [3.431, 10.082, 6.534], [10.021, 4.987, 5.775], [7.791, 7.989, 6.0], [2.642, 0.963, 6.17], [6.151, 4.342, 5.166], [6.517, 0.387, 7.485], [3.736, 7.516, 11.64], [9.764, 7.365, 9.835], [2.919, 9.765, 9.619], [4.564, 1.548, 10.803], [9.66, 3.036, 7.696], [7.356, 5.682, 10.053], [9.029, 7.041, 8.447], [10.364, 6.546, 5.916], [6.956, 3.012, 5.71], [6.589, 1.735, 8.37], [8.534, 3.008, 5.313], [9.867, 3.431, 6.121], [6.674, 2.786, 18.479], [5.602, 9.793, 12.8], [7.341, 9.453, 5.447], [6.011, 7.265, 22.853], [8.404, 9.014, 20.846], [3.204, 0.264, 22.801], [2.37, 2.984, 15.086], [5.682, 2.015, 21.042], [9.821, 0.261, 21.331], [6.011, 0.265, 22.854], [3.154, 9.016, 20.844], [0.381, 3.874, 17.52], [9.705, 2.115, 17.039], [9.518, 5.197, 16.632], [8.878, 1.276, 15.435], [8.548, 1.951, 18.749], [7.155, 9.014, 22.431], [9.352, 8.115, 17.908], [3.297, 1.824, 18.692], [4.569, 7.265, 21.327], [4.72, 1.576, 17.24], [0.36, 9.467, 18.121], [10.126, 1.576, 13.825], [5.182, 9.742, 14.459], [5.682, 5.514, 21.041], [3.153, 2.016, 20.844], [0.762, 0.261, 22.857], [3.153, 5.518, 20.844], [5.844, 3.347, 16.156], [8.452, 3.765, 22.805], [8.245, 6.855, 16.877], [1.907, 5.512, 22.432], [6.011, 3.766, 22.855], [0.432, 9.013, 21.044], [8.87, 6.753, 14.997], [7.156, 5.514, 22.432], [1.907, 2.012, 22.432], [3.63, 5.9, 16.616], [7.156, 2.013, 22.432], [0.761, 3.762, 22.86], [3.202, 3.764, 22.8], [4.311, 7.259, 19.197], [1.799, 8.147, 18.31], [8.403, 2.015, 20.847], [5.418, 5.157, 15.451], [2.171, 2.83, 17.159], [3.203, 7.265, 22.803], [9.819, 7.262, 21.332], [4.57, 3.765, 21.327], [9.029, 9.883, 15.021], [9.692, 3.532, 19.145], [4.05, 3.76, 19.109], [3.315, 5.56, 18.595], [0.431, 5.512, 21.045], [2.502, 8.749, 15.307], [0.482, 0.701, 11.604], [6.538, 5.916, 16.891], [0.431, 2.013, 21.047], [2.7, 6.726, 14.782], [0.653, 3.911, 15.365], [9.65, 0.3, 19.151], [0.763, 7.262, 22.856], [1.908, 9.011, 22.431], [9.819, 3.762, 21.332], [4.732, 8.945, 16.844], [8.452, 7.265, 22.806], [8.453, 0.263, 22.804], [2.722, 0.844, 15.362], [3.535, 9.051, 18.673], [4.571, 0.266, 21.329], [8.344, 8.462, 14.002], [5.682, 9.015, 21.041], [4.487, 0.246, 19.284], [8.403, 5.516, 20.847], [7.218, 1.182, 16.83], [1.266, 10.202, 13.717], [0.821, 6.289, 14.775], [6.924, 8.376, 15.701], [9.237, 4.544, 13.805], [7.171, 9.52, 12.825], [1.416, 5.223, 18.43], [3.476, 4.548, 14.547], [1.857, 10.114, 15.223], [1.919, 2.122, 13.185], [7.711, 2.531, 14.616], [0.814, 1.088, 13.046], [5.388, 8.6, 15.532], [6.084, 2.227, 17.168], [4.894, 7.276, 14.858]]}, "structure_after_r2SCAN": {"cell_angstrom": [10.5, 10.5, 28.0], "elements": "Si Si O O Si O Si O O O O O Si O O O Si O O O O Si O O Si O O O O O Si O O O O O O Si O O Si O O O Si O O O O O O Si O Si O O O Si O Si Si O Si Si Si Si Si O Si O Si O O O O Hf O Hf O O Hf O O Hf Hf Hf O Hf Hf O Hf O O O O O O O O Hf Hf O O O Hf Hf O Hf O O O O O Hf O O Hf Hf O O O Hf O O O O O Hf O O O Hf Hf O O O O Hf Hf Hf O O O O O O O O O O O P O O P P P O", "tags": "11101100101010010100111100111001100011101110011100100000011110100000011022212222111112112111122221212221221222112112221111211121112221221121212111111111111111", "positions_angstrom": [[8.865, 7.964, 10.996], [10.02, 5.19, 14.902], [7.428, 7.142, 10.727], [8.092, 8.083, 7.608], [0.047, 2.298, 8.8], [4.863, 8.442, 12.099], [3.524, 4.917, 7.633], [3.116, 3.634, 6.689], [1.289, 9.533, 9.619], [4.098, 6.416, 5.142], [4.334, 3.075, 11.194], [0.769, 2.7, 5.712], [10.467, 10.28, 10.148], [2.774, 8.664, 6.112], [2.64, 6.227, 7.274], [7.72, 2.13, 9.541], [5.498, 5.743, 5.774], [10.123, 2.922, 10.244], [1.29, 6.825, 5.186], [4.812, 10.078, 5.706], [3.336, 8.241, 10.179], [4.466, 4.552, 10.454], [9.451, 7.736, 12.449], [3.278, 0.504, 10.53], [6.309, 0.128, 5.9], [5.06, 5.32, 7.28], [2.027, -0.003, 18.404], [4.153, 5.899, 11.281], [3.456, 4.509, 9.184], [6.863, 2.955, 7.343], [2.055, 2.389, 6.669], [5.292, 1.606, 9.345], [2.68, 7.197, 12.792], [10.346, 6.828, 7.527], [1.585, 2.335, 8.227], [8.13, 5.674, 8.621], [9.1, 9.547, 10.596], [7.853, 3.608, 13.462], [6.59, 4.611, 13.728], [6.619, 6.899, 5.718], [8.522, 3.039, 10.645], [10.099, 0.751, 8.927], [0.691, 9.984, 16.049], [3.594, 10.123, 8.141], [2.75, 7.057, 5.881], [8.351, 4.646, 10.866], [5.979, 4.84, 9.949], [5.286, 0.65, 12.048], [6.418, 1.572, 5.14], [9.166, 7.465, 5.286], [8.003, 2.638, 12.124], [3.431, 10.082, 6.534], [10.021, 4.987, 5.775], [7.791, 7.989, 6.0], [2.642, 0.963, 6.17], [6.151, 4.342, 5.166], [6.517, 0.387, 7.485], [3.704, 7.438, 11.572], [9.776, 7.327, 9.832], [2.91, 9.709, 9.593], [4.566, 1.484, 10.8], [9.66, 3.036, 7.696], [7.379, 5.619, 10.06], [9.029, 7.041, 8.447], [10.364, 6.546, 5.916], [6.956, 3.012, 5.71], [6.589, 1.735, 8.37], [8.534, 3.008, 5.313], [9.867, 3.431, 6.121], [6.692, 2.61, 18.356], [5.599, 9.699, 12.75], [7.341, 9.453, 5.447], [6.005, 7.006, 22.713], [8.398, 8.755, 20.706], [3.198, 0.005, 22.661], [2.377, 2.844, 14.979], [5.676, 1.756, 20.902], [9.814, 0.002, 21.192], [6.005, 0.006, 22.714], [3.148, 8.757, 20.704], [0.38, 3.683, 17.405], [9.75, 1.898, 16.929], [9.505, 5.001, 16.525], [8.884, 1.129, 15.336], [8.564, 1.729, 18.629], [7.149, 8.755, 22.291], [9.357, 7.898, 17.788], [3.298, 1.578, 18.561], [4.563, 7.006, 21.187], [4.746, 1.363, 17.134], [0.361, 9.266, 17.956], [10.134, 1.41, 13.727], [5.202, 9.61, 14.404], [5.676, 5.255, 20.901], [3.147, 1.757, 20.704], [0.756, 0.002, 22.717], [3.147, 5.259, 20.705], [5.806, 3.165, 16.046], [8.446, 3.507, 22.666], [8.226, 6.644, 16.8], [1.901, 5.253, 22.292], [6.005, 3.507, 22.715], [0.426, 8.754, 20.904], [8.863, 6.594, 14.919], [7.15, 5.255, 22.292], [1.9, 1.753, 22.292], [3.627, 5.706, 16.499], [7.15, 1.755, 22.292], [0.755, 3.504, 22.72], [3.196, 3.506, 22.66], [4.296, 7.012, 19.06], [1.781, 7.928, 18.109], [8.397, 1.757, 20.707], [5.399, 4.983, 15.36], [2.175, 2.652, 17.032], [3.197, 7.006, 22.663], [9.813, 7.003, 21.192], [4.564, 3.507, 21.188], [8.984, 9.725, 14.964], [9.713, 3.299, 19.024], [4.048, 3.51, 18.975], [3.315, 5.312, 18.482], [0.425, 5.254, 20.905], [2.527, 8.6, 15.152], [0.489, 0.623, 11.492], [6.514, 5.717, 16.802], [0.425, 1.754, 20.907], [2.693, 6.56, 14.676], [0.654, 3.752, 15.246], [9.638, 0.068, 19.01], [0.757, 7.003, 22.716], [1.902, 8.752, 22.291], [9.813, 3.503, 21.193], [4.7, 8.74, 16.735], [8.446, 7.006, 22.666], [8.446, 0.004, 22.664], [2.732, 0.69, 15.237], [3.509, 8.799, 18.554], [4.565, 0.007, 21.189], [8.321, 8.311, 13.95], [5.675, 8.756, 20.901], [4.47, -0.005, 19.141], [8.397, 5.258, 20.707], [7.22, 1.011, 16.692], [1.304, 10.066, 13.56], [0.818, 6.148, 14.714], [6.905, 8.184, 15.623], [9.252, 4.429, 13.69], [7.156, 9.356, 12.732], [1.41, 5.034, 18.301], [3.467, 4.402, 14.411], [1.874, 9.957, 15.077], [1.923, 2.006, 13.071], [7.752, 2.452, 14.57], [0.83, 0.963, 12.938], [5.379, 8.424, 15.432], [6.09, 2.048, 17.056], [4.891, 7.116, 14.729]]}, "run_times": ["melt and quench of 2 cells with the learned potential PET-MAD, 64 runs (158 atoms): 2,179 to 6,415 s each on 4 vCPUs (AMD EPYC, Intel Xeon).", "r²SCAN relaxation, 128 runs (158 atoms): 103 to 735 s each on 16 vCPUs (AMD EPYC, Intel Xeon).", "HSE06 single point, 4 runs (158 atoms): 361 to 470 s each on 16 vCPUs (AMD EPYC)."]}